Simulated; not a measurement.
{"fragment": "CCCH2CH2CH(O)CO", "formula": "C6H5O2", "face": "Ir(100)", "about": "Part of a network of reactions for the thermal atomic layer deposition of Ir on itself. The slab was cut from the crystal at rev-vdW-DF2's lattice (a = 3.859 Å), and is 7.7 Å thick, with its lowest 60% of atoms held. In rev-vdW-DF2 its surface energy is 22% above that of the lowest face that was tried, (111). In rev-vdW-DF2's tests of this slab with Cl, CO and an adatom, a finer k-mesh than the energies' moved an energy of adsorption by up to 0.009 eV (0.5%), a wider cell (where the site was the same) by 0.02 eV (0.9%), and more held layers by 0.06 eV (3.3%), where the percentages are of those energies' mean size. This face is as it was cut. A real clean Ir(100) takes on a denser, nearly hexagonal top layer, which many adsorbates undo, and which wasn't calculated.", "method": "Plane-wave PAW DFT. rev-vdW-DF2 made the structures and vibrations, from starts that learned potentials proposed, and r²SCAN+rVV10, optB88-vdW and RPBE are single points on those structures. optB88-vdW is close kin to rev-vdW-DF2, so their agreement shows little, and RPBE has no dispersion, so it binds large fragments too weakly. A star marks what is adsorbed. Each fragment is alone in its cell on a clean face, where a film that grows is crowded and rough. Energies are electronic, with no zero-point energy unless they say so. The slab is Ir80, with its lowest 48 atoms held, in a cell of 1.19 nm² by 25 Å, with a dipole correction. Its k-mesh is 2×2 shifted for structures and 3×3 shifted for energies, which are extrapolated from a Gaussian smearing of 0.2 eV. Each energy had a search for lower electronic states. rev-vdW-DF2's also tested for a magnet, and the other methods have spin only where it found one. Free molecules and solids were relaxed in rev-vdW-DF2 too, in cells and meshes of their own, and each method has one cutoff for them and the slab. Atoms count as bonded within 1.22 times the sum of their covalent radii plus 0.1 Å, and hollows of different stacking aren't told apart. Wavenumbers are with the slab held still, so by the reduced mass the stretch of a bond to one of its atoms is too low, by up to about half where that atom is much the lighter.", "search": "The learned potential PET-MAD relaxed 112 starts, which were made by docking it at random sites. It then tried 96 changes to the lowest. Another learned potential relaxed 144 more starts. DFT relaxed 5 of the proposed structures.", "known_errors": ["Against 9 binding energies of H, O and small molecules on Ru, Rh and Ir, derived from measurements, the mean absolute error was 0.33 eV (29% of the mean size) in rev-vdW-DF2, 0.49 (43%) in r²SCAN+rVV10, 0.33 (29%) in optB88-vdW and 0.29 (25%) in RPBE. In rev-vdW-DF2, all of them were too strong. RPBE's error is mostly that of NH₃ and two alkanes, which it binds too weakly or not at all. In rev-vdW-DF2, 7 differences between them of over 0.2 eV (0.61 on average) were 25% off, and 100% had the right sign. So rev-vdW-DF2 missed our pass mark (0.2 eV and 25%, with differences under 50% off and 85% right in sign). Trends between faces are barely tested. No measured case had a halogen, a precursor or a large ligand, or was on Mo or a compound.", "A random 75 early fragments were searched again, about three times as hard and from another seed. In rev-vdW-DF2 that found a state over 0.1 eV lower (3% of a mean formation energy) in 6 of them, by at most 0.8 eV. The larger ones among them had had about 50 to 65 starts on PET-MAD, where later ones have 112."], "first_starts_that_became_something_else_on_PET-MAD": {"CCCH2CH2CHO* + CO*": 12, "CCCH2CH2C(O)CO* + H*": 9, "cyclo[CCCH2CH2CH(CO)O]*": 5, "cyclo[C(O)CCCH2CH2CH(O)]*": 3, "others": 5}, "formation_energy_eV": {"reaction": "6 CH4(g) + 2 H2O(g) → CCCH2CH2CH(O)CO* + 11.5 H2(g)", "rev-vdW-DF2": 5.59, "r²SCAN+rVV10": 6.11, "optB88-vdW": 5.58, "RPBE": 8.26, "range": "2.68 eV, 42% of their mean size (0.53 eV without RPBE)", "signs": "agree"}, "in_rev-vdW-DF2": {"bonded": "C to 3 Ir; C to 2 Ir; O to 2 Ir; C to 1 Ir", "bonds_to_the_slab_Å": {"C1–Ir(s)": [2.01, 2.01, 2.49], "C2–Ir(s)": [2.09, 2.12], "O11–Ir(s)": [2.08, 2.08], "C12–Ir(s)": [2.05]}, "own_bonds_Å": {"C1–C2": 1.42, "C2–C3": 1.5, "C3–C6": 1.54, "C6–C9": 1.54, "C9–O11": 1.42, "C9–C12": 1.57, "C12–O13": 1.21}, "bader_charge_e": -0.96, "bader_charges_e": {"C1": -0.31, "C2": -0.23, "C3": 0.07, "C6": 0.05, "C9": 0.49, "O11": -0.97, "C12": 0.81, "O13": -1.06}, "work_function_eV": {"clean": 5.81, "with_it": 5.13}, "d_band_centre_of_the_bonded_atoms_when_clean_eV": -2.02, "largest_move_of_a_slab_atom_Å": 0.13, "wavenumbers_cm-1": "69 128 174 187 244 253 270 337 383 392 405 457 463 512 569 586 683 782 844 871 898 972 1003 1031 1136 1191 1216 1271 1290 1304 1324 1409 1413 1636 2931 2934 2952 2972 3005", "poses_and_their_eV_above_it_on_the_structures_mesh": [["C to 3 Ir; C to 2 Ir; O to 2 Ir; C to 1 Ir", 0.0], ["C to 3 Ir; C to 2 Ir; O to 2 Ir; C to 1 Ir", 0.03], ["C to 3 Ir; C to 2 Ir (×2); O to 2 Ir; O to 1 Ir", 0.14], ["C to 4 Ir; C to 2 Ir; O to 1 Ir (×2); C to 1 Ir", 0.23], ["C to 2 Ir (×3); O to 2 Ir; O to 1 Ir", 0.27]], "structure_Å": "C1 0.00 0.00 1.21; C2 0.10 1.35 1.62; C3 0.01 2.07 2.94; H4 0.47 3.06 2.80; H5 0.63 1.53 3.68; C6 -1.41 2.23 3.51; H7 -1.82 1.26 3.82; H8 -1.34 2.87 4.41; C9 -2.45 2.86 2.57; H10 -3.38 3.06 3.13; O11 -2.74 1.91 1.55; C12 -1.96 4.25 2.03; O13 -1.81 5.14 2.84; Ir(s) -1.27 1.82 0.08; Ir(s) -1.37 -0.95 0.09; Ir(s) 1.38 -0.94 0.09; Ir(s) 1.41 1.83 0.05; Ir(s) -4.19 1.83 0.07; Ir(s) -1.40 4.52 0.08"}, "run_times": ["a search for a fragment's poses with the learned potential PET-MAD (93 atoms): 1,013 s on 16 vCPUs (Intel Xeon).", "relaxations with a learned potential, and not DFT (93 atoms): 24 s on one shared H100.", "rev-vdW-DF2 relaxation of a slab, 6 runs (80 to 93 atoms): 58 to 193 s each on 16 vCPUs (AMD EPYC, Intel Xeon).", "rev-vdW-DF2 single point on a slab, with a search for lower electronic states, 3 runs (80 to 93 atoms): 29 to 641 s each on 16 vCPUs (AMD EPYC).", "r²SCAN+rVV10 single point on a slab, with a search for lower electronic states, 2 runs (80 to 93 atoms): 193 to 371 s each on 16 vCPUs (AMD EPYC).", "optB88-vdW single point on a slab, with a search for lower electronic states, 2 runs (80 to 93 atoms): 49 to 95 s each on 16 vCPUs (AMD EPYC).", "RPBE single point on a slab, with a search for lower electronic states, 2 runs (80 to 93 atoms): 56 to 67 s each on 16 vCPUs (AMD EPYC, Intel Xeon).", "rev-vdW-DF2 force constants of an adsorbate by finite differences in the DFT code, 3 runs (93 atoms): 491 to 1,665 s each on 16 vCPUs (AMD EPYC, Intel Xeon)."]}